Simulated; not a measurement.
{"formula": "Ag3TaS4", "space_group": "P-43m", "property": "point defect", "of": {"defect": "interstitial Ag"}, "method": {"name": "HSE06 supercell at one k-point, with the atoms held where r²SCAN+rVV10 left them after a search in PBEsol, and corrected for its size", "program": "VASP 6.6.1, with our DFT code for the band gap and the permittivities, and pydefect 0.10.1 for the correction"}, "notes": ["Charges from +3 to −1 were calculated, in a supercell of 48 atoms whose images lie 10.4 Å apart. There, at one mean-value k-point, away from Γ, VASP relaxed nine defect structures with PBEsol, and then, with r²SCAN+rVV10, the best at each charge that the defect held. A relaxation stops, often at its first step in the second functional, once it is predicted to gain under 4 meV more in the first or 8 meV in the second, and that gain is counted. One that runs out of steps may have up to 50 meV left. The size correction (after Kumagai and Oba) uses a static permittivity of 4.9.", "Where Ag has a partly filled d or f shell, its levels are less sure, since its structures and spins come from semilocal functionals, and a hybrid too can misplace such a shell.", "Each charge's spin was chosen at a k-point that splits degenerate levels, and in PBEsol unless another came close there, so a higher one may be the true one. Only its likeliest places were calculated, so a lower one may have been missed. Only the nearest neighbours are listed, so longer bonds may be left out.", "The remaining notes are on the crystal's structure and ground state.", "r²SCAN+rVV10 puts Cu's and Ag's filled d levels too high, so such a compound's gap is typically 0.6 to 1.1 eV too narrow, and can close."], "caution": "Some of these results are doubtful; see the notes after them.", "values": {"host_band_gap_eV": 2.78, "stable_charges": [1, 0, -1], "transition_levels": [{"charges": "+1/0", "above_valence_band_eV": 2.03, "below_conduction_band_eV": 0.75}, {"charges": "0/-1", "above_valence_band_eV": 2.69, "below_conduction_band_eV": 0.09}]}, "structure": {"cell": {"a": 6.015}, "sites": [["Ag", "3c", 0, 0.5, 0.5], ["Ta", "1b", 0.5, 0.5, 0.5], ["S", "4e", 0.2762, 0.2762, 0.2762]], "relaxed_in": "r²SCAN+rVV10", "starting_structure": "a calculated one, made by putting other elements into a structure from the Materials Project or the Crystallography Open Database and relaxing it with the learned potential PET-OMat"}, "ground_state": {"method": "r²SCAN+rVV10", "program": "our DFT code", "energy_above_hull_meV_per_atom": 34, "magnetic_order": "none"}, "notes_on_the_results": {"notes": ["VASP then ran HSE06 on three of the defect's structures and on the perfect cell, with the atoms held. Those are the states that were stable in r²SCAN or might become so, with any other spin that lay lowest in PBEsol but that neither of the two could hold, and the hybrid hasn't tested any other charge. The valence-band top is the perfect cell's highest level, moved by r²SCAN's step from its k-point to the true top, and the gap of 2.8 eV is HSE06's by our DFT code. These values leave out spin–orbit coupling, which narrows the ground state's gap by 0.05 eV.", "As the Fermi level rises through the gap, the defect's charge goes from +1 to 0, then −1. (+1/0) lies 2.03 eV above the valence-band top and 0.75 eV below the conduction-band bottom. (0/−1) lies 2.69 eV above the valence-band top and 0.09 eV below the conduction-band bottom.", "Counting from the valence-band top, the study from r²SCAN+rVV10's energies, in the same gap, has (+1/0) at 1.83 eV; (0/−1) at 2.49 eV. Not all of that study's levels are settled.", "At a charge of +1, it has 3 S at 2.72 to 2.75 Å and 3 Ag at 2.92 Å. At a charge of 0, with one unpaired electron and 53% of the atoms' spin on one Ag and three Ta, it has 3 S at 2.79 Å and 3 Ag at 2.89 Å. At a charge of −1, it has 6 S at 2.84 to 3.45 Å, 3 Ag at 2.86 Å and 1 Ta at 3.26 Å.", "The level (0/−1) lies so near the conduction-band bottom that the charge −1 may not be stable. HSE06 often makes so wide a gap too narrow, by a few tenths of an eV or, in the widest, by over 2 eV, so levels may lie further from one edge or both than is given, and one just inside the true gap may be missed."], "on_the_method": {"known_error": "This sort of defect wasn't checked systematically, but donors' levels deeper than 0.1 eV were 0.3 eV from measured ones on average, and anion vacancies' 0.5 eV."}}, "run_times": {"this_property": ["Our DFT code, r²SCAN single point, 2 runs (8 atoms): 7 s (54 k-points) and 8 s (256 k-points) on 4 vCPUs (AMD EPYC).", "Our DFT code, r²SCAN single point with band energies, 3 runs (8 atoms, 54 k-points): from 7 s (bands at 6 k-points) to 11 s (bands at 4 k-points) on 4 vCPUs, summing to 26 s.", "Our DFT code, HSE06 single point with band energies (8 atoms, 54 k-points, bands at 2 k-points): 42 s on 16 vCPUs (AMD EPYC).", "Our DFT code, r²SCAN single point with band energies (8 atoms, 5×5×5 k-mesh, bands at 4 k-points): 6 s on 4 vCPUs (AMD EPYC).", "Our DFT code, r²SCAN DFPT Γ-point phonons, permittivity and Born charges with their ground state (8 atoms, 5×5×5 k-mesh, further k-points of its own for the field's response): 24 s on 16 vCPUs (AMD EPYC).", "pydefect, finite-size charge corrections, 12 runs: 2 to 3 s each on 4 vCPUs, summing to 34 s.", "Its runs, timed or not, include those on the perfect crystal, and the semilocal search for the defect's structures."]}}